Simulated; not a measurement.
{"formula": "C10H22MgO2", "space_group": "C2/c", "property": "band gap under pressure", "method": {"name": "r²SCAN+rVV10, from cells of slightly less and more volume with the shape and atoms relaxed, at 0 K", "program": "dft", "known_error": "In our tests of r²SCAN on nine mostly stiff crystals without moments, the gap's dE/d ln V was on average 1.0 eV from the measured one and its dE/dP 7 meV per GPa, though a soft crystal's error per GPa can be many times that."}, "notes": ["Its molecules, chains or layers are only weakly bound to one another, so the modulus, and any slope per GPa, is rough.", "The remaining notes are on the crystal's structure and ground state.", "The gap in r²SCAN+rVV10 is typically 20 to 30% too narrow, by our tests."], "caution": "Some of these results are doubtful; see the notes after them.", "values": {"gap_slope_with_pressure_meV_per_GPa": 70.8, "gap_slope_with_log_volume_eV": -0.86, "least_direct_gap_slope_with_log_volume_eV": -0.87, "hydrostatic_bulk_modulus_GPa": 12.2}, "structure": {"cell": {"a": 13.954, "b": 7.131, "c": 12.205, "beta": 110.36}, "sites": [["Mg", "4e", 0, 0.2077, 0.25], ["H", "8f", 0.068, 0.2132, 0.5961], ["H", "8f", 0.0652, 0.392, 0.8344], ["H", "8f", 0.084, 0.529, 0.6254], ["H", "8f", 0.1127, 0.1512, 0.9886], ["H", "8f", 0.1329, 0.4852, 0.4633], ["H", "8f", 0.1491, 0.0272, 0.6732], ["H", "8f", 0.1567, 0.0781, 0.4704], ["H", "8f", 0.1873, 0.3164, 0.15], ["H", "8f", 0.2125, 0.279, 0.3544], ["H", "8f", 0.1986, 0.3726, 0.8939], ["H", "8f", 0.2084, 0.5478, 0.2038], ["C", "8f", 0.082, 0.0619, 0.5976], ["C", "8f", 0.0959, -0.0011, 0.4861], ["C", "8f", 0.1349, 0.4737, 0.8776], ["C", "8f", 0.1433, 0.3577, 0.304], ["C", "8f", 0.1566, 0.4259, 0.1913], ["O", "8f", 0.0038, 0.0338, 0.3877]], "relaxed_in": "r²SCAN+rVV10", "starting_structure": "a measured one from the Crystallography Open Database"}, "ground_state": {"method": "r²SCAN+rVV10", "program": "dft", "energy_above_hull_meV_per_atom": 246, "band_gap_eV": 3.6, "magnetic_order": "none"}, "notes_on_the_results": {"notes": ["With 2% less and more volume (steps of 0.02 in ln V), and the shape and atoms relaxed, the pressure changes by +0.26 and −0.22 GPa, which is a bulk modulus of 12.2 GPa. Each 1% of volume changes a by 0.19%, b by 0.64% and c by 0.07%, and the angles too.", "The r²SCAN+rVV10 gap changes by +16 meV when squeezed and by −18 meV when stretched, so dE/d ln V is −0.86 eV and dE/dP is 70.8 meV per GPa.", "The gap stays direct, so the least direct gap has nearly the same slope.", "A slope of under 1 eV in the volume is within the method's error, so even its sign is unsure.", "The remaining notes are on the crystal's structure and ground state.", "Its volume ends 6% smaller than in the measured structure from which it began. The calculation leaves out thermal and zero-point expansion."]}, "run_times": {"this_property": ["r²SCAN+rVV10 relaxation in a fixed cell, 7 runs (70 atoms, 72 k-points): from 17 s (1 step) to 65 s (9 steps) on 16 vCPUs (AMD EPYC), summing to 5.2 min.", "r²SCAN+rVV10 single point with band energies, 3 runs (70 atoms, 24 k-points, bands at 17 k-points): 10 to 11 s each on 16 vCPUs (AMD EPYC), summing to 32 s.", "Together these used 91 vCPU-minutes."]}}